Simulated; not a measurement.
{"property": "adsorption energy beyond DFT", "adsorbate": "O", "adsorbate_name": "oxygen atom", "adsorbate_formula": "O", "surface": "bare θ-TaN(0001), ending in Ta", "series": ["Adsorption of single atoms on bare θ-TaN(0001), ending in Ta, changing the element", "Adsorption of OHx on bare θ-TaN(0001), ending in Ta, changing the number of H", "Adsorption of O on the bare close-packed faces of TiN, TaN and WC, changing the compound"], "definition": "The energy of the slab with one adsorbate, less those of the relaxed clean slab and the free adsorbate, so that a negative one means binding. It has no zero-point, thermal or spin–orbit term.", "slab": "The slab was cut from the bulk crystal, with 7 atomic layers, and Ta outermost on both sides. The lowest 3 are held at the bulk's places. Its cell has 48 Ta and 36 N, and one adsorbate on one side, which is 1.12 per nm².", "structures": "A value beyond DFT is from single points on r²SCAN+rVV10's lattice and structures, and not at its own minimum. The structure with the adsorbate is the lowest found in which it stays whole, from poses that learned potentials proposed. It is bonded to 3 Ta of the surface, in a hollow with an atom of the next layer beneath it.", "methods": {"RPA": "Exact exchange and the RPA's correlation on PBEsol's orbitals, with PAW, cutoffs of 570 eV for the orbitals and 200 eV for the response, and the DFT code's own corrections for that cutoff and for the mesh. It takes the whole slab, without spin, in a cell 22 Å high, with a shifted 2×2 mesh, and the free adsorbate in a box, spin-polarised, with 2 unpaired electrons. The slab has Fermi–Dirac smearing of 0.1 eV.", "the functionals": "Plane-wave PAW DFT, with a dipole correction and Gaussian smearing of 0.2 eV, extrapolated to none. r²SCAN+rVV10 relaxed the slabs at a cutoff of 570 eV with a shifted 2×2 mesh, and their energies are single points with a shifted 3×3 mesh. rev-vdW-DF2, vdW-DF2 and RPBE each relaxed the lowest structure and its references again, with no search of its own (so a looser form may be lower in it) and with the slab scaled to its own lattice, at 510 eV (570 for vdW-DF2). The free adsorbate is in a box, at Γ with 0.01 eV of smearing. The DFT code's cutoffs are the middle of a smooth edge, and its single points have its search for lower electronic states. The slab's runs have no spin, and that with the adsorbate was tested for a magnetic state."}, "known_errors": {"beyond DFT": "This sort of face and adsorbate is unchecked against measurements. In tests of convergence alone, a finer mesh or a higher response cutoff moved the RPA by 0.01 eV (1%) on average.", "the functionals": "Against 5 measured energies of small molecules on RuO₂, IrO₂ and TiN, r²SCAN+rVV10 failed our check. It missed them by 0.47 eV on average (41% of their mean), mostly binding too strongly. The other methods' errors in the energies were 31% in rev-vdW-DF2, 17% in vdW-DF2 and 36% in RPBE. Against the RPA on its own structures, on Cu, Ru, Mo and TiN, r²SCAN+rVV10 bound molecules more strongly by 0.42 eV on average (44%, in 38 cases), and atoms and radicals by 0.45 eV (12%, in 17). rev-vdW-DF2 did so by 21% and 13%. In 70 random cases, two searches that were at least as thorough as this one differed by over 0.05 eV in five (by up to 1.2 eV, or about 50%), and in a sixth only one of them found a minimum with the molecule whole. So a lower structure is missed in a few per cent or more. In 25 cases, 1.3 to 2 times the area moved the energy by 0.02 eV on average (1%), and 0.19 at most. On ten metallic faces two more held layers moved CO's and O's energies by 0.06 eV on average (2%), and by 0.13 at most."}, "notes": ["θ-TaN has the structure of WC, and isn't the usual hexagonal phase, ε. Barrier films are mostly cubic or amorphous.", "The energies here count from a higher, metastable form."], "adsorption_energy_eV": {"RPA": -7.92, "r²SCAN+rVV10": -8.63, "rev-vdW-DF2": -8.63, "vdW-DF2": -8.17, "RPBE": -7.94}, "agreement": "All the methods agree on the sign.", "structure": {"about": "In Å, from the slab's nearest atom, with z along the outward normal.", "cell_ang": [[10.15, 0.0, 0.0], [-5.075, 8.79, 0.0], [0.0, 0.0, 26.0]], "adsorbate": ["O 0.83 1.44 1.16"], "nearest_atoms_of_the_slab": ["Ta 0.00 0.00 0.00", "Ta 2.54 1.46 0.00", "Ta 0.00 2.93 0.00", "N 0.84 1.46 -1.48", "Ta 2.55 -1.50 -0.03", "Ta -2.57 1.46 -0.03", "Ta 2.55 4.42 -0.03", "N 0.84 -1.47 -1.48", "N -1.69 -0.01 -1.48", "N 3.39 0.00 -1.48"]}, "run_times": ["the RPA on PBEsol's orbitals, in the DFT code, 3 runs (1 to 85 atoms): 11 to 143 s each on one H100."]}